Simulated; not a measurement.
{"fragment": "Al(C2H5)2", "formula": "AlC4H10", "face": "Al₃Sc(111)", "about": "Part of a network of reactions for the thermal atomic layer deposition of Al3Sc on itself. The slab was cut from the crystal at rev-vdW-DF2's lattice (a = 4.094 Å), and is 7.3 Å thick, with its lowest 50% of atoms held and Al and Sc outermost. In rev-vdW-DF2 it had the lowest surface energy of 9 endings of 5 low-index faces that aren't polar, each in its smallest cell, at chemical potentials midway between those of the film's equilibria with its two neighbouring solids. In rev-vdW-DF2's tests of this slab with Cl, CO and an adatom, a finer k-mesh than the energies' moved an energy of adsorption by up to 0.03 eV (2.3%), a wider cell (where the site was the same) by 0.04 eV (2.8%), and more held layers by 0.11 eV (7.6%), where the percentages are of those energies' mean size.", "method": "Plane-wave PAW DFT. rev-vdW-DF2 made the structures and vibrations, from starts that learned potentials proposed, and r²SCAN+rVV10, optB88-vdW and RPBE are single points on those structures. optB88-vdW is close kin to rev-vdW-DF2, so their agreement shows little, and RPBE has no dispersion, so it binds large fragments too weakly. A star marks what is adsorbed. Each fragment is alone in its cell on a clean face, where a film that grows is crowded and rough. Energies are electronic, with no zero-point energy unless they say so. The slab is Al48Sc16, with its lowest 32 atoms held, in a cell of 1.16 nm² by 25 Å, with a dipole correction. Its k-mesh is 2×2 shifted for structures and 3×3 shifted for energies, which are extrapolated from a Gaussian smearing of 0.2 eV. Each energy had a search for lower electronic states. rev-vdW-DF2's also tested for a magnet, and the other methods have spin only where it found one. Free molecules and solids were relaxed in rev-vdW-DF2 too, in cells and meshes of their own, and each method has one cutoff for them and the slab. Atoms count as bonded within 1.22 times the sum of their covalent radii plus 0.1 Å, and hollows of different stacking aren't told apart. Wavenumbers are with the slab held still, so by the reduced mass the stretch of a bond to one of its atoms is too low, by up to about half where that atom is much the lighter.", "search": "The learned potential PET-MAD relaxed 112 starts, which were made by docking it at random sites. It then tried 96 changes to the lowest. Another learned potential relaxed 144 more starts. DFT relaxed 5 of the proposed structures.", "known_errors": ["Against 9 binding energies of H, O and small molecules on Ru, Rh and Ir, derived from measurements, the mean absolute error was 0.33 eV (29% of the mean size) in rev-vdW-DF2, 0.49 (43%) in r²SCAN+rVV10, 0.33 (29%) in optB88-vdW and 0.29 (25%) in RPBE. In rev-vdW-DF2, all of them were too strong. RPBE's error is mostly that of NH₃ and two alkanes, which it binds too weakly or not at all. In rev-vdW-DF2, 7 differences between them of over 0.2 eV (0.61 on average) were 25% off, and 100% had the right sign. So rev-vdW-DF2 missed our pass mark (0.2 eV and 25%, with differences under 50% off and 85% right in sign). Trends between faces are barely tested. No measured case had a halogen, a precursor or a large ligand, or was on Mo or a compound.", "In all 26 whole reactions that were checked against tabulated enthalpies (of metal halides, carbonyls and RuO₄), all four methods put the way from the gaseous precursor to the film too far uphill, by a mean 1.6 to 1.9 eV a molecule (47% to 57% of the mean size). Their spread doesn't show this error, and how it's shared among the steps is unknown.", "A random 75 early fragments were searched again, about three times as hard and from another seed. In rev-vdW-DF2 that found a state over 0.1 eV lower (3% of a mean formation energy) in 6 of them, by at most 0.8 eV. The larger ones among them had had about 50 to 65 starts on PET-MAD, where later ones have 112."], "formation_energy_eV": {"reaction": "Al(solid) + 4 CH4(g) → Al(C2H5)2* + 3 H2(g)", "rev-vdW-DF2": 1.71, "r²SCAN+rVV10": 1.96, "optB88-vdW": 1.52, "RPBE": 2.85, "range": "1.33 eV, 66% of their mean size (0.44 eV without RPBE)", "signs": "agree"}, "in_rev-vdW-DF2": {"bonded": "Al to 2 Al and 1 Sc; C to 1 Sc; H to 1 Sc", "bonds_to_the_slab_Å": {"Al1–Al(s)": [2.68, 2.7], "Al1–Sc(s)": [2.83], "C2–Sc(s)": [2.72], "H3–Sc(s)": [2.27]}, "own_bonds_Å": {"Al1–C2": 2.03, "C2–C5": 1.54, "Al1–C9": 1.99, "C9–C12": 1.54}, "bader_charge_e": -0.03, "bader_charges_e": {"Al1": 1.47, "C2": -0.7, "C5": 0.02, "C9": -0.65, "C12": 0.04}, "work_function_eV": {"clean": 4.43, "with_it": 4.21}, "d_band_centre_of_the_bonded_atoms_when_clean_eV": 1.95, "largest_move_of_a_slab_atom_Å": 0.15, "wavenumbers_cm-1": "51 52 61 65 107 110 121 143 167 210 247 256 286 499 546 597 620 889 904 933 950 967 979 1161 1179 1206 1213 1353 1356 1365 1394 1430 1437 1443 1446 2750 2897 2903 2910 2913 2947 2959 2970 2979 2980", "structure_Å": "Al1 0.00 0.00 2.06; C2 0.05 -1.93 2.67; H3 0.24 -2.82 2.02; H4 0.96 -1.91 3.30; C5 -1.19 -2.24 3.54; H6 -1.38 -1.45 4.28; H7 -1.07 -3.19 4.10; H8 -2.09 -2.34 2.92; C9 -0.14 1.31 3.55; H10 0.65 2.06 3.43; H11 0.11 0.75 4.48; C12 -1.50 2.00 3.71; H13 -1.52 2.68 4.58; H14 -1.73 2.62 2.82; H15 -2.33 1.28 3.82; Sc(s) 0.06 -1.89 -0.04; Al(s) 1.59 0.61 -0.04; Al(s) -1.47 0.61 -0.09"}, "run_times": ["a search for a fragment's poses with the learned potential PET-MAD (79 atoms): 954 s on 16 vCPUs (AMD EPYC).", "relaxations with a learned potential, and not DFT (79 atoms): 16 s on one shared H100.", "rev-vdW-DF2 relaxation of a slab, 6 runs (64 to 79 atoms): 17 to 216 s each on 16 vCPUs (AMD EPYC, Intel Xeon).", "rev-vdW-DF2 single point on a slab, with a search for lower electronic states, 3 runs (64 to 79 atoms): 14 to 206 s each on 16 vCPUs (AMD EPYC).", "r²SCAN+rVV10 single point on a slab, with a search for lower electronic states, 2 runs (64 to 79 atoms): 59 to 85 s each on 16 vCPUs (AMD EPYC).", "optB88-vdW single point on a slab, with a search for lower electronic states, 2 runs (64 to 79 atoms): 23 to 39 s each on 16 vCPUs (AMD EPYC).", "RPBE single point on a slab, with a search for lower electronic states, 2 runs (64 to 79 atoms): 12 to 27 s each on 16 vCPUs (AMD EPYC, Intel Xeon).", "rev-vdW-DF2 force constants of an adsorbate by finite differences in the DFT code, 3 runs (79 atoms): 351 to 445 s each on 16 vCPUs (AMD EPYC, Intel Xeon)."]}